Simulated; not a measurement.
{"formula": "C20H14O2", "space_group": "P-1", "property": "band gap", "method": {"name": "HSE06, without phonons or spin–orbit coupling, but for the values that name the coupling", "program": "dft", "known_error": ""}, "notes": ["HSE06's band edges were sought on its k-mesh, at points where the ground state's bands lie at or near their edges, and where its own levels pointed to a narrower gap. So a place that symmetry doesn't fix is usually taken from those bands, and is only rough.", "Coordinates of k are in the reciprocal axes of the conventional cell."], "values": {"band_gap_eV": 3.58, "gap_type": "indirect, but nearly direct", "valence_top_at": "near k = (0.25, 0.5, −0.25)", "conduction_bottom_at": "zone-boundary point k = (0.5, 0.5, 0.5)", "least_direct_gap_eV": 3.6, "least_direct_gap_at": "zone-boundary point k = (0.5, 0.5, 0.5)", "band_gap_with_spin_orbit_eV": 3.58}, "structure": {"cell": {"a": 6.359, "b": 7.184, "c": 8.686, "alpha": 68.93, "beta": 82.37, "gamma": 63.92}, "sites": [["C", "2i", 0.0099, 0.1834, 0.1372], ["C", "2i", 0.0321, 0.2068, 0.2852], ["C", "2i", 0.1636, 0.213, 0.0104], ["C", "2i", 0.2087, 0.262, 0.3074], ["C", "2i", 0.2454, 0.2656, 0.4713], ["C", "2i", 0.3407, 0.2658, 0.0328], ["C", "2i", 0.3538, 0.589, 0.3617], ["C", "2i", 0.363, 0.2909, 0.1799], ["C", "2i", 0.3753, 0.3898, 0.4825], ["C", "2i", 0.4787, 0.6972, 0.3788], ["H", "2i", 0.0836, 0.8211, 0.6144], ["H", "2i", 0.1258, 0.862, 0.878], ["H", "2i", 0.1479, 0.1945, 0.8943], ["H", "2i", 0.2342, 0.6616, 0.2568], ["H", "2i", 0.4621, 0.2867, 0.9354], ["H", "2i", 0.463, 0.8519, 0.2863], ["H", "2i", 0.5051, 0.326, 0.1981], ["O", "2i", 0.1784, 0.1618, 0.5972]], "relaxed_in": "r²SCAN+rVV10", "starting_structure": "a measured one from the Crystallography Open Database"}, "ground_state": {"method": "r²SCAN+rVV10", "program": "dft", "energy_above_hull_meV_per_atom": 198, "band_gap_eV": 2.68, "magnetic_order": "none"}, "notes_on_the_results": {"notes": ["Spin–orbit coupling doesn't change the gap in r²SCAN on this structure, and so is taken not to change HSE06's.", "The remaining notes are on the crystal's structure and ground state.", "Its volume ends 9% smaller than in the measured structure from which it began. The calculation leaves out thermal and zero-point expansion."]}, "run_times": {"this_property": ["HSE06 single point with band energies (36 atoms, 32 k-points, bands at 1 k-point): 15 s on 16 vCPUs (AMD EPYC).", "r²SCAN single point, 2 runs (36 atoms): 6 s (32 k-points) and 9 s (120 k-points) on 16 vCPUs (AMD EPYC).", "r²SCAN single point with band energies, 3 runs (36 atoms, 32 k-points): from 8 s (bands at 38 k-points) to 12 s (bands at 118 k-points) on 16 vCPUs (AMD EPYC), summing to 28 s.", "r²SCAN+SOC single point with band energies (36 atoms, 32 k-points, with a search for the band edges over many further k-points): 17 s on 16 vCPUs (AMD EPYC).", "Together these used 20 vCPU-minutes.", "Of these, the runs added for a study of the band edges with spin–orbit coupling (methods run: r²SCAN, r²SCAN+SOC) used 16 vCPU-minutes.", "A calculation may also rest on runs that weren't added for it."]}}